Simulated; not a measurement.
{"formula": "Cs4CaCl6", "space_group": "R-3c", "property": "relaxed structure and formation energy", "method": {"name": "r²SCAN+rVV10", "program": "dft"}, "notes": ["A learned potential took the relaxation's first steps, and DFT finished it. No distortion of lower symmetry was looked for, except any that an order of spins or orbitals brings, so the crystal may be unstable against one.", "The hull is built from a list of measured and predicted phases of these elements, in the same method. Most of those were relaxed by a learned potential and then loosely by DFT, which in a few left the potential's cell as it was.", "A label such as Cs1 counts that element's sites, in the structure's order.", "The formation energy is relative to bcc Cs, fcc Ca and Cl₂ molecules.", "Our list of phases has no other structure of this formula, so none was compared.", "The gap of a halide in r²SCAN+rVV10 is typically 25 to 35% too narrow, by our tests."], "values": {"formation_energy_eV_per_atom": -2.491, "energy_above_hull_meV_per_atom": 10, "cohesive_energy_eV_per_atom": 3.69, "band_gap_eV": 5.55, "gap_is_direct": true, "least_direct_gap_eV": 5.55, "density_g_per_cm3": 3.28, "volume_Å3_per_atom": 36.05, "magnetic_order": "none", "dimensions_of_bonding": 3, "is_polar": false, "nearest_neighbours_Å": {"Ca–Cl": 2.75, "Cs–Cl": 3.38}, "neighbours": {"Cs1": "6 Cl at 3.38 Å [distorted CsCl₆ trigonal prism]", "Cs2": "8 Cl at 3.50 to 3.61 Å", "Ca": "6 Cl at 2.75 Å [CaCl₆ octahedron]", "Cl": "1 Ca at 2.75 Å and 5 Cs at 3.38 to 3.61 Å"}, "lowest_mixture_of_other_formulas": [{"formula": "CsCl", "space_group": "Pm-3m", "share_of_atoms": 0.545, "formation_energy_eV_per_atom": -2.341, "structure_is_from": "the Materials Project"}, {"formula": "CsCaCl3", "space_group": "Pm-3m", "share_of_atoms": 0.455, "formation_energy_eV_per_atom": -2.691, "structure_is_from": "the Materials Project"}], "energy_above_that_mixture_meV_per_atom": 10}, "structure": {"cell": {"a": 12.896, "c": 16.521}, "sites": [["Cs", "6a", 0, 0, 0.25], ["Cs", "18e", 0.3671, 0, 0.25], ["Ca", "6b", 0, 0, 0], ["Cl", "36f", 0.0231, 0.1839, 0.4037]], "relaxed_in": "r²SCAN+rVV10", "before_relaxation": {"source": "a calculated one from the Alexandria database", "space_group": "R-3c", "cell": {"a": 13.291, "c": 16.785}, "sites": [["Cs", "6a", 0, 0, 0.25], ["Cs", "18e", 0.3683, 0, 0.25], ["Ca", "6b", 0, 0, 0], ["Cl", "36f", 0.0233, 0.1809, 0.4039]]}}, "notes_on_the_results": {"notes": ["The relaxed crystal is itself among the listed phases, one from Alexandria.", "No moments survive from a start with parallel spins.", "The band gap is direct, at Γ."], "on_the_method": {"known_error": "On compounds with a large volume per atom in our tests, it missed measured formation enthalpies by 0.06 eV per atom and volumes by 1.7% on average. Its competing phases and elements may have used any of our builds. Put on one zero, their energies agreed within 0.13 meV per atom in nine of ten, but about one magnetic run in fifty ended in another state."}}, "run_times": {"relaxation_and_ground_state": ["The learned potential PET-MAD, first guess at the structure, which DFT may not use (22 atoms): 9 s on 4 vCPUs (AMD EPYC).", "r²SCAN+rVV10 single point (22 atoms, 3×3×3 k-mesh, spin-polarised): 14 s on 16 vCPUs (Intel Xeon).", "r²SCAN+rVV10 relaxation, 2 runs (22 atoms): 12 s (54 k-points, 2 steps) and 17 s (3×3×3 k-mesh, 5 steps) on 16 vCPUs (Intel Xeon).", "r²SCAN+rVV10 single point with band energies, 2 runs (22 atoms, 3×3×3 k-mesh): 9 s (bands at 3 k-points) and 16 s (bands at 24 k-points) on 16 vCPUs (Intel Xeon).", "Together these used 19 vCPU-minutes."]}}